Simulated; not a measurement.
{"formula": "HfTaIr2", "space_group": "P4/mmm", "property": "relaxed structure and formation energy", "method": {"name": "r²SCAN", "program": "dft", "known_error": "On alloys and other crystals with few anions or none in our tests, it missed measured formation enthalpies by 0.05 eV per atom and volumes by 1.5% on average. Its competing phases and elements may have used any of our builds. Put on one zero, their energies agreed within 0.13 meV per atom in nine of ten, but about one magnetic run in fifty ended in another state."}, "notes": ["A learned potential took the relaxation's first steps, and DFT finished it. No distortion of lower symmetry was looked for, except any that an order of spins or orbitals brings, so the crystal may be unstable against one.", "The values with spin–orbit coupling rest on a further run, with no atom moved. All the others leave it out.", "The hull is built from a list of measured and predicted phases of these elements, in the same method. Most of those were relaxed by a learned potential and then loosely by DFT, which in a few left the potential's cell as it was.", "In our tests the cohesive energies of 22 transition metals missed by 0.4 eV per atom on average, and a compound carries its elements' errors in proportion.", "The states at the Fermi level are averaged over about 0.1 eV.", "The formation energy is relative to hcp Hf, bcc Ta and fcc Ir.", "Our list of phases has no other structure of this formula, so none was compared."], "structure": {"cell": {"a": 2.969, "c": 7.503}, "sites": [["Hf", "1a", 0, 0, 0], ["Ta", "1b", 0, 0, 0.5], ["Ir", "2h", 0.5, 0.5, 0.2585]], "relaxed_in": "r²SCAN", "before_relaxation": {"source": "a calculated one from the Alexandria database", "space_group": "P4/mmm", "cell": {"a": 2.988, "c": 7.527}, "sites": [["Hf", "1a", 0, 0, 0], ["Ta", "1b", 0, 0, 0.5], ["Ir", "2h", 0.5, 0.5, 0.2586]]}}, "values": {"formation_energy_eV_per_atom": -0.763, "energy_above_hull_meV_per_atom": 90, "cohesive_energy_eV_per_atom": 7.9, "band_gap_eV": 0.0, "states_at_fermi_level_per_eV_per_atom": 0.68, "unenhanced_sommerfeld_coefficient_mJ_per_K2_per_mol_of_atoms": 1.59, "density_g_per_cm3": 18.68, "volume_Å3_per_atom": 16.53, "magnetic_order": "none", "formation_energy_with_spin_orbit_eV_per_atom": -0.768, "band_gap_with_spin_orbit_eV": 0.0, "states_at_fermi_level_with_spin_orbit_per_eV_per_atom": 0.67, "dimensions_of_bonding": 3, "is_polar": false, "nearest_neighbours_Å": {"Ta–Ir": 2.77, "Hf–Ir": 2.86}, "neighbours": {"Hf": "8 Ir at 2.86 Å and 4 Hf at 2.97 Å [cuboctahedron]", "Ta": "8 Ir at 2.77 Å and 4 Ta at 2.97 Å [cuboctahedron]", "Ir": "4 Ta at 2.77 Å, 4 Hf at 2.86 Å and 4 Ir at 2.97 Å [cuboctahedron]"}, "shortest_distances_of_other_pairs_Å": {"Hf–Ta": 3.75}, "lowest_mixture_of_other_formulas": [{"formula": "HfIr", "space_group": "Cmcm", "share_of_atoms": 0.5, "formation_energy_eV_per_atom": -1.053, "structure_is_by_analogy": true}, {"formula": "TaIr", "space_group": "Cmcm", "share_of_atoms": 0.5, "formation_energy_eV_per_atom": -0.652, "structure_is_by_analogy": true}], "energy_above_that_mixture_meV_per_atom": 90}, "notes_on_the_results": {"notes": ["The TaIr in the mixture lies 11 meV per atom below a measured form, which is in space group Pmma (COD 1523600).", "No lower state came from starting with parallel or opposed spins."]}, "run_times": {"relaxation_and_ground_state": ["The learned potential PET-MAD, first guess at the structure, which DFT may not use (4 atoms): 12 s on 4 vCPUs (AMD EPYC).", "r²SCAN single point, 10 runs: from 6 s (4 atoms, 486 k-points, light settings) to 22 s (8 atoms, 288 k-points, spin-polarised, light settings) on 4 vCPUs (Intel Xeon), summing to 1.8 min.", "r²SCAN relaxation (4 atoms, 588 k-points, 6 steps): 14 s on 4 vCPUs (Intel Xeon).", "r²SCAN relaxation (4 atoms, 3,072 k-points, 5 steps): 25 s on 16 vCPUs (Intel Xeon).", "r²SCAN single point with band energies (4 atoms, 726 k-points, bands at 286 k-points): 12 s on 4 vCPUs (Intel Xeon).", "r²SCAN single point with density of states (4 atoms, 2,000 k-points): 20 s on 4 vCPUs (Intel Xeon).", "r²SCAN+SOC single point with density of states (4 atoms, 2,000 k-points): 23 s on 16 vCPUs (Intel Xeon).", "Together these used 24 vCPU-minutes."]}}